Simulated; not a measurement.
{"formula": "CaAgAu2Ga", "space_group": "I-4m2", "property": "electric field gradients and quadrupole couplings", "method": {"name": "r²SCAN", "program": "dft", "known_error": "These runs use's own PAW data, which differ from the ground state's."}, "notes": ["The gradients are for atoms at rest. Vzz is the tensor's principal value of largest size. A coupling is the size of eQVzz/h, for the isotope's tabulated quadrupole moment Q (Stone, IAEA, INDC(NDS)-0833, 2021).", "Spin–orbit coupling is left out, which can move the gradients at and beside Au. In our tests it moved some heavy elements' by next to nothing, and Bi's in Bi₂Se₃ by over half."], "caution": "Some of these results are doubtful; see the notes after them.", "values": {"sites": {"Ca": {"Vzz_1e21_V_per_m2": 2.67, "asymmetry": 0.0, "isotope": "43Ca", "quadrupole_coupling_size_MHz": 2.64, "highest_NQR_line_MHz": 0.565}, "Ag": {"Vzz_1e21_V_per_m2": -0.48, "asymmetry": 0.0}, "Au": {"Vzz_1e21_V_per_m2": -25.9, "asymmetry": 0.14, "Vzz_axis": "along c (towards a neighbouring Au)", "isotope": "197Au", "quadrupole_coupling_size_MHz": 342, "highest_NQR_line_MHz": 172}, "Ga": {"Vzz_1e21_V_per_m2": -1.8, "asymmetry": 0.0, "isotope": "69Ga", "quadrupole_coupling_size_MHz": 7.45, "highest_NQR_line_MHz": 3.73}}}, "structure": {"cell": {"a": 4.031, "c": 12.863}, "sites": [["Ca", "2a", 0, 0, 0], ["Ag", "2c", 0, 0.5, 0.25], ["Au", "4e", 0, 0, 0.3948], ["Ga", "2d", 0, 0.5, 0.75]], "relaxed_in": "r²SCAN", "starting_structure": "a calculated one from the Alexandria database"}, "ground_state": {"method": "r²SCAN", "program": "dft", "energy_above_hull_meV_per_atom": 79, "magnetic_order": "none"}, "notes_on_the_results": {"notes": ["By Löwdin's projections in the DFT code, Au's d orbitals hold 9.69 electrons, and dxy + dx²−y² − (dxz + dyz)/2 − dz² is +0.03, with z along the axis of Vzz. These counts move charge from anions to cations, so they compare only between sites with like neighbours, and to about 0.03 electron. A positive imbalance makes Vzz more positive, but uneven p orbitals, which aren't counted, often outweigh it.", "The gradient at Au is less sure than the known error says. Those of linear gold(I) were 11 to 38% too small, and those of square-planar gold(III) up to 1.9 mm/s off, most of all where the measured one is near zero.", "At Ca, Ag and Ga, a coarser mesh of k-points may change the gradient by up to a quarter, or by 0.04 × 10²¹ V/m² where it is small."]}, "run_times": {"this_property": ["r²SCAN single point with electric field gradients (5 atoms, 4,000 k-points): 2.8 min on 4 vCPUs (Intel Xeon).", "r²SCAN single point with electric field gradients on a coarser k-mesh as a check (5 atoms, 1,944 k-points): 15 s on 4 vCPUs (Intel Xeon).", "r²SCAN single point (5 atoms, 864 k-points): 28 s on 4 vCPUs (AMD EPYC).", "Together these used 14 vCPU-minutes."]}}